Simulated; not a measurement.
{"formula": "K4U3NbO12", "space_group": "Im-3m", "property": "altermagnetism and spin splitting", "method": {"name": "r²SCAN+U (U = 1 eV on uranium)", "program": "dft", "known_error": "Its classing of a given order agreed with a second analysis for all 137 antiferromagnets in our tests, so it is as sure as the calculated order and structure."}, "notes": ["In the calculated order, spins are opposed in all of the U–U pairs at 4.23 Å and in none at 5.99 Å. The real crystal's pattern can be another.", "The values leave out spin–orbit coupling.", "The remaining notes are on the crystal's structure and ground state.", "The moments on uranium are the spins alone, without the orbital moment, which opposes the spin and is usually as large or larger. The real moments on uranium, and their order, may be quite different, or they may vanish.", "In our tests on UO₂, CeO₂ and CeF₃, the gap in r²SCAN+U was about 1 to 3 eV too narrow (against the measured gaps in Chen and Kaltsoyannis, J. Phys. Chem. C 126, 11426, 2022; Lukens et al., Chemical Science, 2023; and Itoh et al., Journal of Luminescence, 2009).", "With spin–orbit coupling a gap in r²SCAN+U is usually too narrow, so it needn't be nearer the real one than the gap without.", "r²SCAN+U can choose the wrong magnetic order, or give one to a crystal that really has none."], "caution": "The crystal's structure or ground state is in some doubt; see the notes after the results.", "structure": {"cell": {"a": 8.464}, "sites": [["K", "8c", 0.25, 0.25, 0.25], ["U", "6b", 0, 0.5, 0.5], ["Nb", "2a", 0, 0, 0], ["O", "12d", 0.25, 0, 0.5], ["O", "12e", 0.2391, 0, 0]], "relaxed_in": "r²SCAN+U (U = 1 eV on uranium)", "starting_structure": "a calculated one from the Alexandria database"}, "values": {"is_altermagnet": false, "largest_spin_moment_within_a_sphere_μB": 0.91}, "ground_state": {"method": "r²SCAN+U", "program": "dft", "energy_above_hull_meV_per_atom": 22, "magnetic_order": "antiferromagnetic"}, "notes_on_the_results": {"notes": ["It isn't an altermagnet, since a translation takes one spin's atoms to the other's, which makes the two spins' bands the same at every k-point. None of the orders that were searched is one.", "The remaining notes are on the crystal's structure and ground state.", "The ground state's band edges weren't searched for again with spin–orbit coupling, so its gap with that may be too wide."]}}